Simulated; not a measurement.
{"formula": "La8Ge3Te4S", "space_group": "R-3m", "property": "orbital make-up of the electronic states", "method": {"name": "r²SCAN+rVV10, with Löwdin's projections of the states", "program": "our DFT code", "known_error": "In our tests on 61 crystals, our DFT code and VASP agreed within 0.05 eV on a centre and 1 point on a share nine times in ten, but another choice of orbitals often changes a share by 10 to 60% of itself, and typically moves a centre by 0.1 eV, or by 0.3 for an early metal's d and 0.7 for a metal's p."}, "notes": ["Our DFT code projects the states on free atoms' orbitals, made orthogonal by Löwdin's method, and our own script averages over energy, so counts and shares are approximate.", "A shell's centre is the mean energy of the middle 80% of its filled states, over all its element's atoms, and its marks are the means around their 10% and 90% points. Its count includes its share of the bonds, so a formally empty shell has one too.", "Energies are from the Fermi level, and states are counted down to −12 eV, or −17 for La 5d, Ge 4s, Ge 4p, Te 5s, Te 5p and S 3p. A shell may have gaps between its marks, so its centre is a mean and needn't be a level. Weight in a distant band can pull a mark far out, and the centre too.", "Densities of states are of both spins, and are converged to about 5%, except beside narrow peaks and in dips. Those at the Fermi level are averaged over about 0.1 eV, so beside a steep edge they take in its tail.", "The rest of the states lies in shells that aren't named, such as most elements' outer s, or in no orbital, as between the atoms. Most metals' empty p shells aren't projected on, so their neighbours' counts and shares take in part of that weight.", "The d shell of La is wide enough to take in part of the neighbours' states, so its weight in the filled states and at the Fermi level can be too high.", "The f shell of La is empty in the free atom, so its count is mixed in from other states, and its weight in the filled states and at the Fermi level depends much on the projection.", "These states are calculated without spin–orbit coupling, which would split Te 5p."], "values": {"filled_shells": {"La 5d": {"electrons_per_atom": 2.0, "centre_eV": -2.61, "lower_mark_eV": null, "upper_mark_eV": -0.7}, "La 4f": {"electrons_per_atom": 0.2, "centre_eV": -1.94, "lower_mark_eV": -4.8, "upper_mark_eV": -0.5}, "Ge 4s": {"electrons_per_atom": 1.3, "centre_eV": -7.64, "lower_mark_eV": -7.8, "upper_mark_eV": -7.1}, "Ge 4p": {"electrons_per_atom": 3.0, "centre_eV": -1.36, "lower_mark_eV": -2.1, "upper_mark_eV": -1.0}, "Te 5s": {"electrons_per_atom": 1.6, "centre_eV": -11.77, "lower_mark_eV": -11.9, "upper_mark_eV": -11.7}, "Te 5p": {"electrons_per_atom": 4.4, "centre_eV": -3.49, "lower_mark_eV": -4.3, "upper_mark_eV": -2.6}, "S 3p": {"electrons_per_atom": 4.6, "centre_eV": -4.32, "lower_mark_eV": -4.7, "upper_mark_eV": -3.5}}, "states_at_the_fermi_level_per_eV_per_atom": 0.32, "mean_states_per_eV_per_atom_in_ranges_from_the_fermi_level": {"−1.5 to 0 eV": 0.61, "−0.3 to 0 eV": 0.25, "0 to 0.3 eV": 0.41, "0 to 1.5 eV": 0.74}, "shares_at_the_fermi_level_percent": {"La 5d": 74, "La 4f": 10, "Ge 4p": 7, "Te 5p": 5, "S 3p": 1, "the rest": 4}, "states_at_the_fermi_level_per_eV_per_atom_of_its_element": {"La 5d": 0.48, "La 4f": 0.063, "Ge 4s": 0.001, "Ge 4p": 0.11, "Te 5s": 0.002, "Te 5p": 0.06, "S 3p": 0.029}}, "structure": {"cell": {"a": 8.877, "c": 22.302}, "sites": [["La", "6c", 0, 0, 0.2421], ["La", "18h", 0.1656, 0.8344, 0.0923], ["Ge", "9d", 0.5, 0, 0.5], ["Te", "3a", 0, 0, 0], ["Te", "9e", 0.5, 0, 0], ["S", "3b", 0, 0, 0.5]], "relaxed_in": "r²SCAN+rVV10", "starting_structure": "a calculated one from the Alexandria database"}, "ground_state": {"method": "r²SCAN+rVV10", "program": "our DFT code", "energy_above_hull_meV_per_atom": 2, "magnetic_order": "none"}, "notes_on_the_results": {"notes": ["Part of La 5d lies far down, among the s bands, which pull its lower mark down to −7.6 eV, so that isn't given as a value.", "Within 1.5 eV of the Fermi level the density of states, per eV and atom and averaged over about 0.1 eV, is highest (1.66) at the upper end of that range. Within 1.5 eV of the Fermi level it is lowest (0.080) at −0.65 eV."]}, "run_times": {"this_property": ["Our DFT code, r²SCAN+rVV10 single point with density of states (16 atoms, 5×5×5 k-mesh, 9×9×9 k-mesh for the density of states): 54 s on 16 vCPUs (AMD EPYC)."]}}